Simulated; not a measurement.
{"formula": "LaIrH6", "space_group": "R-3m", "property": "band gap", "method": {"name": "HSE06, without phonons or spin–orbit coupling, but for the values that name the coupling", "program": "dft", "known_error": "In our tests on nine compounds of Pd, Pt or Ir without moments, none an oxide, fluoride or chloride, HSE06 missed the measured gap by 0.3 eV on average, either way."}, "notes": ["If this gap lies between the filled and the empty d levels of Ir, excitations within that shell can absorb light far below it.", "The change that spin–orbit coupling makes to the gap is from HSE06 made self-consistent with it."], "caution": "The crystal's structure or ground state is in some doubt; see the notes after the results.", "structure": {"cell": {"a": 6.554, "c": 6.257}, "sites": [["La", "3a", 0, 0, 0], ["Ir", "3b", 0, 0, 0.5], ["H", "18h", 0.1171, 0.8829, 0.6599]], "relaxed_in": "r²SCAN", "starting_structure": "a calculated one, made by putting other elements into a structure from the Materials Project or the Crystallography Open Database and relaxing it with the learned potential PET-OMat"}, "values": {"band_gap_eV": 3.31, "gap_type": "direct", "valence_top_at": "Γ", "conduction_bottom_at": "Γ", "least_direct_gap_eV": 3.31, "band_gap_with_spin_orbit_eV": 3.14, "least_direct_gap_with_spin_orbit_eV": 3.14}, "ground_state": {"method": "r²SCAN", "program": "dft", "energy_above_hull_meV_per_atom": 102, "band_gap_eV": 2.62, "band_gap_with_spin_orbit_eV": 2.28, "magnetic_order": "none"}, "notes_on_the_results": {"notes": ["The remaining notes are on the crystal's structure and ground state.", "The crystal lies 102 meV per atom above another structure of this formula, one from Alexandria in space group R-3m too but with its atoms arranged differently."]}, "run_times": {"this_property": ["HSE06 single point with band energies, 2 runs (8 atoms): 6 s (54 k-points, bands at 1 k-point) and 8 s (128 k-points, bands at 2 k-points) on 16 vCPUs (Intel Xeon).", "HSE06+SOC single point with band energies (8 atoms, 54 k-points, bands at 1 k-point): 21 s on 16 vCPUs (Intel Xeon).", "Together these used 9.3 vCPU-minutes."]}}